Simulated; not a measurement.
{"material": "amorphous SiO₂/largely crystalline HfO₂ with an oxide layer of 75% Th and 25% B", "family": "dipole layers between amorphous silica and largely crystalline hafnia", "design": {"dopant": "B", "codopant": "Th", "share": 75}, "added_cations_1e14_per_cm2": {"B": 1.81, "Th": 5.44}, "method": "Learned potentials made this structure. NEP89 quenched the two films, and PET-MAD relaxed them, and then, with every mass set to 25 u, melted the middle of the stack at 5000 K, held it at 3200 K for 4.5 ps, cooled it to 1400 K in 9 ps and then to 100 K, and relaxed it. r²SCAN at 500 eV (PAW, Γ point, dipole correction) then relaxed it for up to 12 steps, towards 0.12 eV/Å. Atoms tagged 0 stayed where the potentials put them, and those tagged 2 moved as one body. The undoped stacks' and crystalline oxides' values were calculated beforehand in the DFT code, with the same PAW files. A threshold shift is the vacuum step of a blank, which is the same stack with a layer of HfO₂, less this stack's.", "check_against_measurements": "This method missed its check: for six elements, differences between mean shifts were 0.32 V off, where 0.25 was allowed and predicting no change gives 0.44. That supports a large change's direction, and not its size. The other quantities are unchecked. No measured shift was compared for B. No measured shift was compared for Th.", "limits": "There is no silicon channel, gate metal or fixed charge, and the layer was put at the interface by hand. The potentials have no explicit long-range electrostatics. PET-MAD's energies favour large dipoles more than r²SCAN's do, so it probably exaggerates differences between layers. The slab's free faces can set its gap. The melt's height is fixed by an assumed volume for each oxide, which the added thickness mostly repeats.", "note": "This is one small glass. Its step scatters from glass to glass by 0.6 to 1.2 V, depending on the layer, so only the mean of many is a prediction. A state's shares are as the DFT code divides it among the atoms, and another division would give other shares.", "zero_of_the_shifts": "The blank only adds HfO₂ to HfO₂, which should shift nothing, yet its vacuum step lies 0.26 ± 0.05 V from that of the stack with no layer, for an unknown cause. So the zero of these shifts is unsure by about that much, and those from the blank were mostly more negative than the measured ones.", "threshold_shift_of_all_cells_V": {"mean": -0.376, "standard_error": 0.064, "cells": 128, "mean_from_the_stack_with_no_layer": -0.111}, "r2SCAN": {"vacuum_step_hafnia_less_silica_eV": -0.756, "slab_gap_eV": 4.072, "highest_filled_state_shares": {"Si": 0.0, "O": 0.95, "Hf": 0.05, "Th": 0.0, "B": 0.0}, "lowest_empty_state_shares": {"Si": 0.02, "O": 0.36, "Hf": 0.26, "Th": 0.37, "B": 0.0}, "threshold_shift_V": -1.265, "largest_force_left_eV_per_angstrom": 0.099, "dopants": {"B": {"effective_coordination_number": 2.95, "oxygen_bond_angstrom": 1.368, "share_of_its_oxygens_on_Si": 0.0, "share_of_its_oxygens_on_Hf": 0.5}, "Th": {"effective_coordination_number": 5.33, "oxygen_bond_angstrom": 2.33, "share_of_its_oxygens_on_Si": 0.38, "share_of_its_oxygens_on_Hf": 0.66}}, "Si_O_Si_bridges": 41, "oxygens_on_one_Si": 14, "O_O_bonds": 0}, "structure_from_the_learned_potentials": {"cell_angstrom": [10.5, 10.5, 29.0], "elements": "Si O O Si O O Si O O O O O O O O O O O Si Si O Si O O O O Si Si O O Si O O Si Si O Si O Si Si O O O O Si Si O O O O O O O Si Si O O O Si Si Si O O Si O O O Si O O O Si O Hf Hf O Hf O O O Hf O O Hf O O O O O O Hf Hf Hf O O O O Hf O Hf Hf O O Hf Hf O O Hf O Hf Hf O Hf O Hf O Hf O O O O O Hf O O Hf O O O Hf O O O O O O O O O O O Hf O Hf Th O O Th O O O Th O O O O O O Th O Th Th O O O B B", "tags": "11011001011100100110111101100100010001010000011110010010001101101000101011122212211221222112121122221112122112222112111122112212112121122122111211111111111111111111111", "positions_angstrom": [[9.174, 6.801, 12.635], [3.57, 6.779, 9.484], [6.627, 9.704, 5.174], [0.787, 1.461, 10.633], [1.619, 4.36, 12.834], [6.718, 4.893, 7.368], [4.509, 2.993, 8.081], [5.87, 2.929, 8.97], [7.6, 8.615, 7.466], [9.118, 0.117, 16.155], [8.62, 7.107, 9.356], [6.511, 8.518, 9.738], [5.556, 5.339, 5.031], [1.045, 4.351, 5.692], [0.964, 8.781, 10.412], [8.348, 3.036, 8.031], [1.243, 9.675, 5.305], [7.324, 4.806, 9.898], [1.042, 5.774, 16.512], [0.204, 8.68, 6.081], [4.666, 8.058, 11.512], [5.458, 9.253, 10.69], [8.668, 8.203, 12.056], [8.894, 5.602, 11.591], [4.457, 6.346, 7.15], [6.298, 10.187, 11.693], [3.955, 6.648, 11.048], [7.862, 9.688, 6.251], [9.864, 2.401, 5.994], [0.314, 6.697, 12.634], [4.021, 10.445, 8.191], [7.293, 3.114, 5.583], [2.915, 6.08, 5.058], [1.371, 5.64, 11.898], [3.371, 5.82, 8.213], [4.822, 3.277, 6.502], [7.117, 3.914, 8.612], [0.684, 0.576, 9.255], [1.555, 5.878, 5.947], [8.677, 5.665, 9.997], [3.652, 4.265, 8.631], [3.831, 10.454, 5.07], [1.917, 5.953, 7.528], [3.85, 1.557, 8.28], [6.113, 4.17, 6.029], [0.444, 3.94, 9.402], [4.313, 9.957, 9.723], [0.286, 4.62, 15.661], [8.451, 6.592, 14.06], [1.891, 1.73, 5.923], [5.171, 9.845, 7.209], [1.35, 4.982, 10.378], [8.015, 0.734, 6.739], [0.844, 2.901, 6.428], [7.528, 7.433, 15.117], [9.223, 9.119, 5.573], [2.683, 10.059, 7.355], [0.941, 3.118, 8.041], [0.176, 9.536, 9.212], [7.935, 8.507, 9.025], [2.395, 0.167, 5.868], [7.773, 2.49, 19.612], [9.024, 9.618, 9.536], [8.362, 2.306, 6.56], [10.385, 2.8, 10.406], [4.749, 7.971, 5.152], [0.517, 7.113, 5.69], [4.431, 6.442, 5.536], [9.764, 4.962, 9.04], [0.293, 8.938, 7.688], [1.309, 10.44, 16.305], [5.069, 9.499, 5.61], [0.357, 5.754, 18.032], [5.875, 1.902, 19.516], [10.404, 1.619, 16.41], [3.742, 9.092, 22.15], [4.86, 7.344, 22.439], [6.225, 0.341, 23.911], [3.178, 2.513, 15.963], [3.741, 5.597, 22.15], [4.857, 0.342, 22.436], [10.154, 7.259, 20.235], [8.216, 5.281, 18.879], [7.523, 9.086, 23.539], [3.742, 2.095, 22.148], [5.034, 3.907, 20.193], [8.993, 5.59, 22.15], [6.269, 2.087, 21.952], [8.667, 0.336, 23.961], [2.591, 5.225, 16.286], [1.297, 5.816, 19.891], [2.274, 9.091, 23.543], [0.869, 9.073, 19.789], [3.418, 3.844, 23.962], [6.255, 0.232, 18.296], [0.038, 3.923, 20.249], [8.667, 3.835, 23.96], [4.857, 3.845, 22.436], [8.672, 7.338, 23.967], [7.52, 2.086, 23.537], [4.888, 8.634, 15.237], [0.899, 7.261, 15.942], [10.485, 0.373, 20.322], [2.272, 2.093, 23.538], [10.423, 8.978, 15.998], [0.976, 3.843, 23.912], [8.994, 9.086, 22.15], [1.5, 1.685, 19.865], [8.754, 2.678, 16.924], [10.111, 7.338, 22.442], [10.107, 3.838, 22.437], [1.023, 9.081, 21.959], [7.522, 5.587, 23.539], [5.72, 2.704, 17.61], [8.927, 7.188, 18.466], [3.424, 7.345, 23.969], [9.16, 3.492, 18.784], [4.904, 7.184, 20.334], [4.909, 0.161, 15.483], [2.351, 10.399, 19.371], [6.27, 9.084, 21.955], [6.23, 7.338, 23.913], [2.923, 0.677, 15.188], [0.491, 2.26, 18.242], [6.226, 3.841, 23.911], [2.272, 5.593, 23.542], [7.172, 7.638, 19.123], [1.019, 2.086, 21.954], [0.878, 2.066, 14.778], [1.919, 3.769, 14.785], [6.27, 5.588, 21.954], [7.632, 1.425, 13.948], [1.02, 5.587, 21.957], [5.398, 5.495, 17.984], [5.999, 2.58, 12.619], [3.418, 0.344, 23.961], [8.992, 2.086, 22.146], [4.435, 8.467, 17.082], [0.98, 7.338, 23.918], [0.976, 0.343, 23.912], [3.12, 8.921, 14.391], [6.249, 5.866, 19.669], [4.902, 0.376, 20.396], [10.108, 0.337, 22.437], [4.887, 4.364, 16.206], [6.347, 3.042, 14.974], [10.246, 8.778, 18.116], [3.937, 3.114, 11.987], [2.558, 6.788, 11.917], [3.427, 2.419, 19.364], [2.829, 0.791, 13.257], [8.378, 10.254, 12.63], [6.05, 6.773, 15.346], [4.531, 5.199, 11.373], [3.85, 3.989, 14.018], [0.103, 0.544, 11.828], [2.239, 7.581, 19.613], [2.301, 1.957, 10.895], [1.659, 9.272, 12.527], [10.393, 9.292, 13.954], [4.594, 9.056, 19.175], [6.919, 1.141, 16.372], [7.054, 8.947, 14.602], [8.544, 7.632, 16.416], [2.852, 4.7, 19.518], [6.654, 2.417, 13.775], [3.74, 3.708, 19.645]]}, "structure_after_r2SCAN": {"cell_angstrom": [10.5, 10.5, 29.0], "elements": "Si O O Si O O Si O O O O O O O O O O O Si Si O Si O O O O Si Si O O Si O O Si Si O Si O Si Si O O O O Si Si O O O O O O O Si Si O O O Si Si Si O O Si O O O Si O O O Si O Hf Hf O Hf O O O Hf O O Hf O O O O O O Hf Hf Hf O O O O Hf O Hf Hf O O Hf Hf O O Hf O Hf Hf O Hf O Hf O Hf O O O O O Hf O O Hf O O O Hf O O O O O O O O O O O Hf O Hf Th O O Th O O O Th O O O O O O Th O Th Th O O O B B", "tags": "11011001011100100110111101100100010001010000011110010010001101101000101011122212211221222112121122221112122112222112111122112212112121122122111211111111111111111111111", "positions_angstrom": [[9.239, 6.668, 12.576], [3.57, 6.786, 9.476], [6.627, 9.704, 5.174], [0.814, 1.439, 10.621], [1.724, 4.267, 12.735], [6.718, 4.893, 7.368], [4.509, 2.993, 8.081], [5.866, 2.931, 8.972], [7.6, 8.615, 7.466], [9.211, 0.001, 16.036], [8.652, 7.065, 9.293], [6.505, 8.418, 9.719], [5.556, 5.339, 5.031], [1.045, 4.351, 5.692], [0.982, 8.722, 10.37], [8.348, 3.036, 8.031], [1.243, 9.675, 5.305], [7.345, 4.806, 9.888], [1.169, 5.682, 16.395], [0.204, 8.68, 6.081], [4.662, 8.052, 11.5], [5.488, 9.215, 10.666], [8.675, 8.035, 11.975], [9.034, 5.474, 11.511], [4.457, 6.346, 7.15], [6.359, 10.126, 11.646], [4.001, 6.622, 11.025], [7.862, 9.688, 6.251], [9.864, 2.401, 5.994], [0.378, 6.601, 12.623], [4.021, 10.445, 8.191], [7.293, 3.114, 5.583], [2.915, 6.08, 5.058], [1.422, 5.57, 11.859], [3.371, 5.82, 8.213], [4.822, 3.277, 6.502], [7.117, 3.914, 8.612], [0.666, 0.551, 9.246], [1.555, 5.878, 5.947], [8.724, 5.627, 9.944], [3.652, 4.265, 8.631], [3.831, 10.454, 5.07], [1.917, 5.953, 7.528], [3.85, 1.557, 8.28], [6.113, 4.17, 6.029], [0.454, 3.913, 9.398], [4.343, 9.944, 9.71], [0.393, 4.576, 15.506], [8.504, 6.401, 13.981], [1.891, 1.73, 5.923], [5.171, 9.845, 7.209], [1.379, 4.962, 10.325], [8.015, 0.734, 6.739], [0.844, 2.901, 6.428], [7.622, 7.278, 15.037], [9.223, 9.119, 5.573], [2.683, 10.059, 7.355], [0.941, 3.118, 8.041], [0.172, 9.508, 9.215], [7.938, 8.46, 9.021], [2.395, 0.167, 5.868], [7.917, 2.311, 19.432], [9.017, 9.574, 9.56], [8.362, 2.306, 6.56], [10.395, 2.776, 10.406], [4.749, 7.971, 5.152], [0.517, 7.113, 5.69], [4.431, 6.442, 5.536], [9.79, 4.925, 8.972], [0.293, 8.938, 7.688], [1.418, 10.322, 16.143], [5.069, 9.499, 5.61], [0.486, 5.622, 17.91], [6.0, 1.754, 19.371], [10.529, 1.486, 16.274], [3.908, 8.943, 22.014], [5.025, 7.194, 22.303], [6.39, 0.191, 23.776], [3.262, 2.39, 15.838], [3.906, 5.448, 22.015], [5.023, 0.193, 22.3], [10.297, 7.118, 20.112], [8.348, 5.13, 18.766], [7.688, 8.937, 23.404], [3.908, 1.945, 22.013], [5.184, 3.765, 20.056], [9.158, 5.44, 22.015], [6.434, 1.937, 21.817], [8.833, 0.187, 23.826], [2.704, 5.104, 16.204], [1.451, 5.678, 19.755], [2.44, 8.941, 23.408], [1.012, 8.936, 19.65], [3.584, 3.695, 23.827], [6.33, 0.099, 18.143], [0.186, 3.744, 20.114], [8.832, 3.686, 23.825], [5.022, 3.696, 22.301], [8.837, 7.189, 23.832], [7.685, 1.936, 23.402], [5.006, 8.519, 15.113], [1.056, 7.18, 15.852], [10.638, 0.232, 20.19], [2.437, 1.943, 23.403], [10.529, 8.862, 15.895], [1.141, 3.694, 23.777], [9.159, 8.937, 22.014], [1.628, 1.556, 19.727], [8.888, 2.568, 16.774], [10.277, 7.189, 22.306], [10.273, 3.688, 22.302], [1.188, 8.932, 21.824], [7.688, 5.438, 23.404], [5.842, 2.594, 17.475], [9.062, 7.043, 18.36], [3.589, 7.196, 23.834], [9.296, 3.348, 18.64], [5.052, 7.036, 20.212], [5.064, 0.054, 15.315], [2.48, 10.262, 19.206], [6.436, 8.935, 21.82], [6.396, 7.189, 23.777], [3.082, 0.558, 15.079], [0.619, 2.118, 18.1], [6.391, 3.692, 23.775], [2.437, 5.444, 23.407], [7.313, 7.501, 18.997], [1.184, 1.937, 21.819], [0.932, 1.992, 14.633], [2.0, 3.662, 14.681], [6.435, 5.439, 21.819], [7.683, 1.305, 13.8], [1.185, 5.437, 21.821], [5.508, 5.407, 17.875], [6.069, 2.533, 12.491], [3.583, 0.195, 23.826], [9.157, 1.936, 22.011], [4.523, 8.408, 16.94], [1.146, 7.188, 23.782], [1.142, 0.193, 23.776], [3.235, 8.828, 14.286], [6.39, 5.72, 19.538], [5.024, 0.251, 20.269], [10.273, 0.188, 22.302], [4.984, 4.262, 16.088], [6.438, 2.928, 14.846], [10.351, 8.662, 17.998], [4.016, 3.091, 11.898], [2.612, 6.71, 11.899], [3.573, 2.277, 19.234], [2.927, 0.715, 13.164], [8.476, 10.107, 12.56], [6.132, 6.638, 15.255], [4.641, 5.204, 11.316], [3.939, 3.932, 13.936], [0.174, 0.491, 11.805], [2.372, 7.436, 19.485], [2.327, 1.945, 10.824], [1.754, 9.205, 12.471], [10.447, 9.145, 13.848], [4.742, 8.92, 19.067], [7.055, 1.045, 16.247], [7.185, 8.794, 14.517], [8.659, 7.466, 16.313], [2.997, 4.553, 19.394], [6.72, 2.31, 13.641], [3.887, 3.563, 19.52]]}, "run_times": ["melt and quench of 2 cells with the learned potential PET-MAD, 64 runs (167 atoms): 2,367 to 5,486 s each on 4 vCPUs (AMD EPYC, Intel Xeon).", "r²SCAN relaxation, 128 runs (167 atoms): 151 to 1,305 s each on 16 vCPUs (AMD EPYC, Intel Xeon).", "HSE06 single point, 4 runs (167 atoms): 779 to 1,494 s each on 16 vCPUs (AMD EPYC, Intel Xeon)."]}